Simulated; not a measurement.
{"formula": "DyAlO3", "space_group": "Pnma", "property": "Bader charges", "method": {"name": "r²SCAN, with Bader's analysis of the density", "program": "our DFT code", "known_error": "In our tests on ten compounds of lanthanides with 4f in the core, our DFT code's charge on the lanthanide was 0.03 to 0.08 e higher than VASP's, and no other element's differed by more."}, "notes": ["A Bader charge is not an oxidation state: in a salt it's usually smaller, and in an alloy it also counts how the atoms share the space.", "Our own script averages the atoms' charges, and gives any maximum of the density on a bond between two like atoms of a non-metal or metalloid to those atoms.", "The remaining notes are on the crystal's structure and ground state.", "Dy is calculated as trivalent, with its 4f electrons held in the core, so their moment and levels are left out. Its PAW file is pslibrary's, regenerated with an added f projector that was set by agreement with VASP.", "The gap in r²SCAN is usually too narrow, but the 4f levels that are left out, above all Pr's and Tb's, can really lie inside a wide gap, and make the real one narrower still."], "caution": "The crystal's structure or ground state is in some doubt; see the notes after the results.", "structure": {"cell": {"a": 5.319, "b": 7.371, "c": 5.171}, "sites": [["Dy", "4c", 0.0531, 0.25, 0.4874], ["Al", "4a", 0, 0, 0], ["O", "4c", 0.4786, 0.25, 0.5844], ["O", "8d", 0.207, 0.5446, 0.7069]], "relaxed_in": "r²SCAN", "starting_structure": "a calculated one from the Materials Project"}, "values": {"mean_charges_e": {"Dy": 2.19, "Al": 2.59, "O": -1.6}, "mean_basin_volumes_Å3": {"Dy": 12.5, "Al": 3.1, "O": 11.7}}, "ground_state": {"method": "r²SCAN", "program": "our DFT code", "energy_above_hull_meV_per_atom": 0, "magnetic_order_without_4f_moments": "none"}, "notes_on_the_results": {"notes": ["The remaining notes are on the crystal's structure and ground state.", "Learned potentials relaxed some other structures of this formula and put them higher, and DFT didn't calculate them, so one may still be lower."]}, "run_times": {"this_property": ["Our DFT code, r²SCAN single point with Bader charges (20 atoms, 200 k-points): 26 s on 4 vCPUs (AMD EPYC)."]}}